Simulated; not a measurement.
{"formula": "NiPt3", "space_group": "P4/mmm", "property": "vacancy", "of": {"defect": "Pt vacancy", "site": ["Pt", "1b", 0, 0, 0.5], "charge": 0}, "method": {"name": "r²SCAN supercell, relaxed in a fixed cell", "program": "dft", "known_error": "In 25 pure metals the vacancy's energy was 0.3 eV from the measured one on average and up to 1.1 eV off; no alloy or metallic compound was checked, and of magnetic compounds only two oxides, whose O vacancies were 0.3 and 0.9 eV too high."}, "notes": ["It is in a ferromagnetic supercell of 48 atoms that repeats every 9.3 Å.", "In the compound the chemical potential of Pt is at most its element's, and wherever it is lower, the vacancy costs less by as much.", "An element's sites are numbered in the order in which the structure lists them.", "The values leave out spin–orbit coupling.", "The remaining notes are on the crystal's structure and ground state.", "r²SCAN can give a metal moments that are too large, or that the real one lacks, and can choose the wrong order."], "structure": {"cell": {"a": 2.744, "c": 7.564}, "sites": [["Ni", "1a", 0, 0, 0], ["Pt", "1b", 0, 0, 0.5], ["Pt", "2h", 0.5, 0.5, 0.2284]], "relaxed_in": "r²SCAN", "starting_structure": "a calculated one from the Alexandria database"}, "values": {"formation_energy_with_its_atom_put_in_its_element_eV": 1.1, "the_same_with_no_atom_moved_eV": 1.25, "element_as": "fcc Pt (space group Fm-3m)", "change_of_net_moment_muB": -0.1}, "ground_state": {"method": "r²SCAN", "program": "dft", "energy_above_hull_meV_per_atom": 3, "magnetic_order": "ferromagnetic"}, "notes_on_the_results": {"notes": ["Of the sites that DFT relaxed, the cheapest is Pt1.", "Relaxing moves the nearest atoms: 12 Pt by 0.05 Å inwards on average.", "A learned potential (PET-OMat) gave DFT its first guesses, and found no other low minimum by pushing the atoms around this vacancy. Also relaxed: Pt2, 0.43 eV higher (its largest move is Pt's 0.07 Å). That comparison is only on the relaxation's coarser k-points."]}, "run_times": {"this_property": ["The learned potential PET-OMat, relaxations of a supercell with a vacancy (47 atoms, 2 defect positions): 30 s on 16 vCPUs (AMD EPYC).", "r²SCAN relaxation in a fixed cell, 3 runs (24 k-points, spin-polarised, 4 steps): from 53 s (48 atoms) to 2.3 min (47 atoms) on 16 vCPUs (AMD EPYC), summing to 4.2 min.", "r²SCAN single point, 2 runs (4 atoms, spin-polarised): 12 s (288 k-points) and 53 s (2,592 k-points) on 4 vCPUs (AMD EPYC).", "r²SCAN single point, 3 runs (47 atoms, spin-polarised): from 91 s (24 k-points) to 4.5 min (6×6×6 k-mesh) on 16 vCPUs, summing to 7.5 min.", "Together these used 3.4 vCPU-hours.", "Its runs, timed or not, include those on the perfect crystal, but not any shared ones behind its element's energy."]}}